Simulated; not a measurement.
{"material": "Os(0001) on SiO₂(001) (α-cristobalite structure)", "family": "metal films on oxides and halides", "design": {"metal": "Os(0001)", "substrate": "cristobalite-SiO2(001)"}, "interface": "Os(0001) on SiO₂(001) (α-cristobalite structure)", "metal_structure": "hcp", "model": "A clean film on a clean face, at 0 K. It is strained to a common cell with at least six of its atoms to a layer, and never to a smaller one or a multiple of that, even where the two lattices match, so it usually meets the face at many different sites. The work of adhesion is the work to part them, or twice the metal's surface energy if that is less. The contact angle follows from it by the Young–Dupré equation.", "method": "r²SCAN+rVV10 with PAW at 450 eV, in the DFT code. The learned potential PET-MAD searched for the face's reconstruction and the film's placing, and DFT relaxed the lowest that it found, with the ceramic's lower half held and the film's outer layers rigid. There is no dipole correction. The ceramic's surface energy is that of the lowest reconstruction that PET-MAD found in short searches of the face's smallest cell and of larger ones, by r²SCAN+rVV10, with its own PAW datasets and a smooth cutoff centred on 540 eV. It was relaxed on the slab's top, and the underside's share was taken off, so that the value is for a slab with it on both faces. A longer search might lower it. Each material's crystal, the ceramic's surface energy, the metal's and an insulator's band edges were calculated once beforehand, and aren't among this design's timed runs. The crystals and edges are from the DFT code, and a surface energy whose method isn't given above is from the DFT code.", "check_against_measurements": {"summary": "The work of adhesion was compared with published wetting, mostly read at second hand (Harding 1970, Ogino 1973, Li 1992, Gladkikh 2015, and others). Nearly all is of liquid drops, whose works were divided by 0.78, the median ratio of the liquids' measured tensions to the calculated surface energies. On 46 pairs, changes were 0.73 J/m² off, against 0.84 for predicting none, but changes of substrate alone were no better than predicting none, and Fe, Co and Ni on silica came out about 1 J/m² too low. So the least change is supported only for a change of metal. A single contact angle, fitted to all pairs, does better, at 0.60. Pairs that reacted in the laboratory were left out, though some are allowed here, such as Ti on MgO. The angle was not scored, and the height and the barrier are unchecked. Three pairs that were found later, on Y₂O₃ and BaTiO₃, were missed by 0.4 to 0.6 J/m², and leave those figures nearly as they are. Only 16 of the listed crystals were compared, so the rest are unchecked, as are films of Sb, Bi and compounds.", "properties": {"work of adhesion": {"bar": "missed, with an error in a change of 0.73 J/m² where at most 0.45 was allowed, and 73% of signs right where 80% were needed", "least_change_taken_as_resolved": "0.8 J/m²"}}, "failed": {"a work of adhesion's change between two substrates": "an error in a change of 0.68 J/m², against a bar of 0.45 and 0.60 for predicting no change"}}, "caution": "Some of these results are doubtful; see the notes after them.", "work_of_adhesion_J_per_m2": null, "work_to_part_J_per_m2": null, "work_to_part_before_sides_relax_J_per_m2": null, "work_to_part_by_PET_MAD_J_per_m2": null, "given_back_as_sides_relax_J_per_m2": null, "contact_angle_degrees": null, "metal_surface_energy_J_per_m2": 3.64, "ceramic_surface_energy_mean_of_both_faces_J_per_m2": 0.92, "first_layer_above_highest_ceramic_atom_angstrom": 1.92, "first_layer_to_nearest_ceramic_atom": {"Os–O": {"least_angstrom": 1.96, "mean_angstrom": 2.84, "film_atoms": 14, "film_atoms_near_the_least": 4, "near_means_within_angstrom": 0.35}, "Os–Si": {"least_angstrom": 2.41, "mean_angstrom": 3.1, "film_atoms": 14, "film_atoms_near_the_least": 4, "near_means_within_angstrom": 0.35}}, "in_the_top_angstrom_of_a_cell_of_the_bare_face": "2 O and 1 Si, for the reconstruction under the film", "area_angstrom2": 95.9, "film_principal_strains": [0.0355, 0.0249], "angle_as_laid_between_film_shortest_in_plane_bond_and_face_shortest_repeat_degrees": 0.0, "k_mesh": [5, 2, 1], "electron_barrier_with_HSE06_edges_eV": 3.59, "ceramic_HSE06_gap_on_its_mesh_eV": 7.63, "barrier_range_over_the_middle_atoms_eV": 0.42, "barrier_definition": "The bulk's HSE06 conduction edge, lined up on the electrostatic potential at the slab's middle atoms, less the slab's r²SCAN+rVV10 Fermi level. The range is the span of those atoms' line-ups. That span is between single sites of a thin, relaxed slab, and isn't the mean's error. In 173 test designs the innermost atoms alone moved the mean by at most about 0.25 eV.", "bulk_HSE06_and_r2SCAN_edges_seconds_on_16_CPUs": 22, "crystals": ["SiO₂ is indexed in P41212, with a = 4.897 Å, c = 6.746 Å, as DFT relaxed it. It started from the Crystallography Open Database's entry 9009686, which PET-MAD relaxed first."], "structure_relaxed_by_PET_MAD": {"cell_angstrom": [[4.897, 0.0, 0.0], [0.0, 19.588, 0.0], [0.0, 0.0, 32.015]], "elements": ["O", "O", "O", "O", "Si", "Si", "Si", "Si", "O", "O", "O", "O", "O", "O", "O", "O", "Si", "Si", "Si", "Si", "O", "O", "O", "O", "O", "O", "O", "O", "Si", "Si", "Si", "Si", "O", "O", "O", "O", "O", "O", "O", "O", "Si", "Si", "Si", "Si", "O", "O", "O", "O", "O", "O", "O", "O", "Si", "Si", "Si", "Si", "O", "O", "O", "O", "O", "O", "O", "O", "Si", "Si", "Si", "Si", "O", "O", "O", "O", "O", "O", "O", "O", "Si", "Si", "Si", "Si", "O", "O", "O", "O", "O", "O", "O", "O", "Si", "Si", "Si", "Si", "O", "O", "O", "O", "Os", "Os", "Os", "Os", "Os", "Os", "Os", "Os", "Os", "Os", "Os", "Os", "Os", "Os", "Os", "Os", "Os", "Os", "Os", "Os", "Os", "Os", "Os", "Os", "Os", "Os", "Os", "Os", "Os", "Os", "Os", "Os", "Os", "Os", "Os", "Os", "Os", "Os", "Os", "Os", "Os", "Os", "Os", "Os", "Os", "Os", "Os", "Os", "Os", "Os", "Os", "Os", "Os", "Os", "Os", "Os"], "positions_angstrom": [[1.147, 1.602, 5.5], [1.147, 6.499, 5.5], [1.147, 11.396, 5.5], [1.147, 16.293, 5.5], [1.541, 2.886, 6.191], [1.541, 7.783, 6.191], [1.541, 12.68, 6.191], [1.541, 17.577, 6.191], [3.012, 3.51, 6.319], [3.012, 8.407, 6.319], [3.012, 13.304, 6.319], [3.012, 18.201, 6.319], [0.602, 3.776, 7.143], [0.602, 8.673, 7.143], [0.602, 13.57, 7.143], [0.602, 18.467, 7.143], [3.949, 3.969, 7.555], [3.949, 8.866, 7.555], [3.949, 13.763, 7.555], [3.949, 18.66, 7.555], [3.718, 0.605, 7.981], [3.718, 5.502, 7.981], [3.718, 10.399, 7.981], [3.718, 15.296, 7.981], [3.603, 3.058, 8.854], [3.603, 7.955, 8.854], [3.603, 12.852, 8.854], [3.603, 17.749, 8.854], [3.369, 1.516, 9.265], [3.369, 6.412, 9.265], [3.369, 11.31, 9.265], [3.369, 16.206, 9.265], [1.819, 1.313, 9.672], [1.819, 6.21, 9.672], [1.819, 11.106, 9.672], [1.819, 16.003, 9.672], [4.269, 1.137, 10.552], [4.269, 6.034, 10.552], [4.269, 10.931, 10.552], [4.269, 15.828, 10.552], [0.919, 0.921, 10.955], [0.919, 5.818, 10.955], [0.919, 10.715, 10.955], [0.919, 15.612, 10.955], [1.147, 4.272, 11.356], [1.147, 9.169, 11.356], [1.147, 14.066, 11.356], [1.147, 18.963, 11.356], [1.285, 1.826, 12.243], [1.348, 6.716, 12.232], [1.233, 11.616, 12.248], [1.227, 16.534, 12.254], [1.535, 3.367, 12.638], [1.649, 8.264, 12.572], [1.404, 13.158, 12.695], [1.391, 18.081, 12.703], [3.081, 3.546, 13.068], [3.228, 8.505, 12.828], [2.907, 13.315, 13.244], [2.883, 18.286, 13.273], [0.642, 3.779, 13.917], [0.791, 8.71, 13.865], [0.451, 13.486, 13.958], [0.429, 18.501, 13.932], [3.995, 3.952, 14.335], [4.113, 8.939, 14.108], [3.841, 13.588, 14.529], [3.833, 18.605, 14.534], [3.537, 0.502, 15.112], [3.718, 5.497, 14.711], [3.802, 10.448, 14.566], [3.572, 15.093, 15.034], [3.705, 3.064, 15.644], [3.684, 8.052, 15.368], [3.589, 12.609, 15.818], [3.654, 17.582, 15.776], [3.266, 1.63, 16.229], [3.273, 6.575, 15.804], [3.486, 11.006, 16.062], [3.282, 16.091, 16.257], [1.706, 1.767, 16.64], [1.665, 6.56, 15.971], [2.04, 10.524, 16.606], [1.726, 16.062, 16.694], [4.145, 1.319, 17.585], [4.134, 6.409, 17.194], [4.49, 10.382, 17.172], [4.174, 15.618, 17.554], [0.881, 1.287, 17.976], [0.842, 6.69, 17.363], [1.052, 10.036, 17.812], [0.888, 15.456, 17.961], [1.458, 5.48, 18.209], [1.13, 8.254, 17.917], [1.24, 13.86, 18.11], [1.282, 19.294, 18.155], [3.693, 6.695, 20.174], [6.15, 5.288, 20.151], [3.694, 9.504, 20.164], [6.146, 8.1, 20.135], [3.704, 12.242, 20.155], [6.162, 10.82, 20.083], [3.698, 15.123, 20.131], [6.145, 13.66, 20.1], [3.696, 17.846, 20.177], [6.153, 16.43, 20.131], [3.7, 20.712, 20.115], [6.158, 19.225, 20.138], [3.704, 23.461, 20.171], [6.146, 22.018, 20.095], [4.53, 8.084, 22.205], [6.968, 6.685, 22.202], [4.538, 10.882, 22.212], [6.978, 9.479, 22.207], [4.535, 13.68, 22.184], [6.982, 12.276, 22.202], [4.527, 16.469, 22.216], [6.982, 15.054, 22.19], [4.53, 19.282, 22.196], [6.994, 17.875, 22.232], [4.529, 22.066, 22.199], [6.984, 20.665, 22.186], [4.53, 5.279, 22.212], [6.984, 23.475, 22.22], [3.715, 6.683, 24.359], [6.164, 5.284, 24.359], [3.715, 9.481, 24.359], [6.164, 8.082, 24.359], [3.715, 12.279, 24.359], [6.164, 10.88, 24.359], [3.715, 15.077, 24.359], [6.164, 13.678, 24.359], [3.715, 17.876, 24.359], [6.164, 16.477, 24.359], [3.715, 20.674, 24.359], [6.164, 19.275, 24.359], [3.715, 23.472, 24.359], [6.164, 22.073, 24.359], [4.532, 8.082, 26.515], [6.98, 6.683, 26.515], [4.532, 10.88, 26.515], [6.98, 9.481, 26.515], [4.532, 13.678, 26.515], [6.98, 12.279, 26.515], [4.532, 16.477, 26.515], [6.98, 15.078, 26.515], [4.532, 19.275, 26.515], [6.98, 17.876, 26.515], [4.532, 22.073, 26.515], [6.98, 20.674, 26.515], [4.532, 5.284, 26.515], [6.98, 23.472, 26.515]]}, "structure_relaxed_by_DFT": {"cell_angstrom": [[4.897, 0.0, 0.0], [0.0, 19.588, 0.0], [0.0, 0.0, 32.015]], "elements": ["O", "O", "O", "O", "Si", "Si", "Si", "Si", "O", "O", "O", "O", "O", "O", "O", "O", "Si", "Si", "Si", "Si", "O", "O", "O", "O", "O", "O", "O", "O", "Si", "Si", "Si", "Si", "O", "O", "O", "O", "O", "O", "O", "O", "Si", "Si", "Si", "Si", "O", "O", "O", "O", "O", "O", "O", "O", "Si", "Si", "Si", "Si", "O", "O", "O", "O", "O", "O", "O", "O", "Si", "Si", "Si", "Si", "O", "O", "O", "O", "O", "O", "O", "O", "Si", "Si", "Si", "Si", "O", "O", "O", "O", "O", "O", "O", "O", "Si", "Si", "Si", "Si", "O", "O", "O", "O", "Os", "Os", "Os", "Os", "Os", "Os", "Os", "Os", "Os", "Os", "Os", "Os", "Os", "Os", "Os", "Os", "Os", "Os", "Os", "Os", "Os", "Os", "Os", "Os", "Os", "Os", "Os", "Os", "Os", "Os", "Os", "Os", "Os", "Os", "Os", "Os", "Os", "Os", "Os", "Os", "Os", "Os", "Os", "Os", "Os", "Os", "Os", "Os", "Os", "Os", "Os", "Os", "Os", "Os", "Os", "Os"], "positions_angstrom": [[1.147, 1.602, 5.5], [1.147, 6.499, 5.5], [1.147, 11.396, 5.5], [1.147, 16.293, 5.5], [1.541, 2.886, 6.191], [1.541, 7.783, 6.191], [1.541, 12.68, 6.191], [1.541, 17.577, 6.191], [3.012, 3.51, 6.319], [3.012, 8.407, 6.319], [3.012, 13.304, 6.319], [3.012, 18.201, 6.319], [0.602, 3.776, 7.143], [0.602, 8.673, 7.143], [0.602, 13.57, 7.143], [0.602, 18.467, 7.143], [3.949, 3.969, 7.555], [3.949, 8.866, 7.555], [3.949, 13.763, 7.555], [3.949, 18.66, 7.555], [3.718, 0.605, 7.981], [3.718, 5.502, 7.981], [3.718, 10.399, 7.981], [3.718, 15.296, 7.981], [3.603, 3.058, 8.854], [3.603, 7.955, 8.854], [3.603, 12.852, 8.854], [3.603, 17.749, 8.854], [3.369, 1.516, 9.265], [3.369, 6.412, 9.265], [3.369, 11.31, 9.265], [3.369, 16.206, 9.265], [1.819, 1.313, 9.672], [1.819, 6.21, 9.672], [1.819, 11.106, 9.672], [1.819, 16.003, 9.672], [4.269, 1.137, 10.552], [4.269, 6.034, 10.552], [4.269, 10.931, 10.552], [4.269, 15.828, 10.552], [0.919, 0.921, 10.955], [0.919, 5.818, 10.955], [0.919, 10.715, 10.955], [0.919, 15.612, 10.955], [1.147, 4.272, 11.356], [1.147, 9.169, 11.356], [1.147, 14.066, 11.356], [1.147, 18.963, 11.356], [1.288, 1.829, 12.239], [1.344, 6.718, 12.229], [1.248, 11.615, 12.243], [1.236, 16.534, 12.25], [1.54, 3.37, 12.642], [1.656, 8.263, 12.572], [1.421, 13.156, 12.692], [1.402, 18.08, 12.704], [3.089, 3.55, 13.059], [3.24, 8.479, 12.819], [2.932, 13.329, 13.213], [2.898, 18.292, 13.257], [0.647, 3.788, 13.916], [0.803, 8.721, 13.862], [0.473, 13.471, 13.959], [0.442, 18.494, 13.934], [3.998, 3.954, 14.337], [4.12, 8.932, 14.102], [3.856, 13.59, 14.512], [3.842, 18.602, 14.531], [3.56, 0.502, 15.098], [3.718, 5.497, 14.715], [3.793, 10.444, 14.532], [3.61, 15.099, 15.01], [3.704, 3.057, 15.634], [3.702, 8.048, 15.364], [3.565, 12.605, 15.781], [3.641, 17.575, 15.761], [3.249, 1.623, 16.216], [3.261, 6.578, 15.806], [3.447, 11.003, 16.024], [3.265, 16.079, 16.237], [1.678, 1.744, 16.577], [1.648, 6.583, 15.927], [1.986, 10.517, 16.518], [1.698, 16.017, 16.619], [4.112, 1.334, 17.591], [4.117, 6.42, 17.202], [4.436, 10.384, 17.152], [4.14, 15.626, 17.558], [0.871, 1.313, 17.942], [0.832, 6.714, 17.324], [1.026, 10.053, 17.764], [0.879, 15.466, 17.927], [1.472, 5.516, 18.166], [1.106, 8.28, 17.864], [1.191, 13.852, 18.052], [1.236, 19.301, 18.097], [3.671, 6.684, 20.106], [6.156, 5.283, 20.103], [3.684, 9.531, 20.103], [6.151, 8.122, 20.091], [3.688, 12.254, 20.096], [6.171, 10.838, 20.04], [3.684, 15.136, 20.077], [6.148, 13.665, 20.039], [3.683, 17.862, 20.112], [6.154, 16.452, 20.09], [3.684, 20.714, 20.067], [6.157, 19.222, 20.073], [3.682, 23.465, 20.109], [6.148, 22.048, 20.052], [4.522, 8.094, 22.116], [6.951, 6.687, 22.13], [4.524, 10.89, 22.132], [6.965, 9.489, 22.132], [4.54, 13.682, 22.105], [6.961, 12.296, 22.132], [4.524, 16.484, 22.127], [6.956, 15.064, 22.125], [4.535, 19.284, 22.117], [6.969, 17.888, 22.159], [4.524, 22.081, 22.113], [6.955, 20.673, 22.122], [4.53, 5.284, 22.131], [6.96, 23.48, 22.155], [3.697, 6.689, 24.231], [6.145, 5.29, 24.231], [3.697, 9.487, 24.231], [6.145, 8.088, 24.231], [3.697, 12.286, 24.231], [6.145, 10.886, 24.231], [3.697, 15.084, 24.231], [6.145, 13.685, 24.231], [3.697, 17.882, 24.231], [6.145, 16.483, 24.231], [3.697, 20.68, 24.231], [6.145, 19.281, 24.231], [3.697, 23.478, 24.231], [6.145, 22.079, 24.231], [4.513, 8.088, 26.387], [6.961, 6.689, 26.387], [4.513, 10.886, 26.387], [6.961, 9.487, 26.387], [4.513, 13.685, 26.387], [6.961, 12.286, 26.387], [4.513, 16.483, 26.387], [6.961, 15.084, 26.387], [4.513, 19.281, 26.387], [6.961, 17.882, 26.387], [4.513, 22.079, 26.387], [6.961, 20.68, 26.387], [4.513, 5.29, 26.387], [6.961, 23.478, 26.387]]}, "notes_on_the_results": {"warnings": ["The film wasn't laid on the reconstruction whose surface energy is given, but on a costlier one. On the lower one its height, its structure and any barrier could differ a good deal."], "why_null": "Values of work_of_adhesion_J_per_m2, work_to_part_J_per_m2, work_to_part_before_sides_relax_J_per_m2, work_to_part_by_PET_MAD_J_per_m2, given_back_as_sides_relax_J_per_m2 and contact_angle_degrees that aren't known to be sound are left out."}, "run_times": ["search of a film's placings with PET-MAD (152 atoms): 214 s on 16 vCPUs (AMD EPYC).", "r²SCAN+rVV10 relaxation of a slab, 5 runs (56 to 152 atoms): 50 to 1,000 s each on 16 vCPUs (AMD EPYC, Intel Xeon).", "r²SCAN+rVV10 levels of a slab (152 atoms): 108 s on 16 vCPUs (AMD EPYC)."]}